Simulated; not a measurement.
{"formula": "BaGaAlO4", "space_group": "C2", "property": "Bader charges", "method": {"name": "r²SCAN, with Bader's analysis of the density", "program": "our DFT code", "known_error": "In our tests on over 100 crystals, our DFT code's and VASP's mean charges of an element differed by 0.01 e in the median, and by about 0.3 e at most, in perchlorates, where our DFT code's match a calculation with all the electrons."}, "notes": ["Sites are numbered by element in the order of the structure's list, and are given only where an element's atoms differ by 0.05 e or more.", "A Bader charge is not an oxidation state: in a salt it's usually smaller, and in an alloy it also counts how the atoms share the space.", "Our own script averages the atoms' charges, and gives any maximum of the density on a bond between two like atoms of a non-metal or metalloid to those atoms.", "The remaining notes are on the crystal's structure and ground state.", "The gap in r²SCAN is typically 20 to 30% too narrow, by our tests."], "values": {"mean_charges_e": {"Ba": 1.64, "Ga": 1.91, "Al": 2.56, "O": -1.53}, "charges_of_unlike_sites_e": {"O1": -1.69, "O2": -1.37, "O3": -1.54, "O4": -1.36, "O5": -1.69}, "mean_basin_volumes_Å3": {"Ba": 25.4, "Ga": 8.8, "Al": 3.5, "O": 17.4}}, "structure": {"cell": {"a": 9.173, "b": 5.259, "c": 8.917, "beta": 91.87}, "sites": [["Ba", "4c", 0.008, 0, 0.24], ["Ga", "4c", 0.1656, 0.47, 0.5551], ["Al", "4c", 0.1669, 0.522, 0.9451], ["O", "2a", 0, 0.6476, 0], ["O", "2b", 0, 0.2884, 0.5], ["O", "4c", 0.1657, 0.5815, 0.7507], ["O", "4c", 0.1797, 0.7475, 0.435], ["O", "4c", 0.1829, 0.194, 0.9803]], "relaxed_in": "r²SCAN", "starting_structure": "a calculated one from the Alexandria database"}, "ground_state": {"method": "r²SCAN", "program": "our DFT code", "energy_above_hull_meV_per_atom": 14, "magnetic_order": "none"}, "run_times": {"this_property": ["Our DFT code, r²SCAN single point with Bader charges (14 atoms, 180 k-points): 38 s on 4 vCPUs (AMD EPYC)."]}}